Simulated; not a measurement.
{"formula": "Zr2SiSb3", "space_group": "P-4m2", "property": "optical response and colour of a metal", "method": {"name": "r²SCAN", "program": "dft", "known_error": "In our tests on 21 metals, its reflectance near 633 nm missed the measured one by 4 percentage points in the median, but by 19 to 28 in copper, TiN and AuAl₂, and in an earlier test by 38 in VN."}, "notes": ["The spectrum is that of independent particles, without local fields or spin–orbit coupling. The free electrons' damping isn't calculated, but taken as 0.1 eV. The transitions between bands are smeared by 0.1 eV, and their lifetimes, which would smooth peaks and dips, are left out.", "A reflectance is a flat surface's at normal incidence, and the colour is that of its mirror reflection in daylight. They and ε are means over polarisations. The film is free-standing and has that mean ε, and the sunlight is AM1.5G. The sphere is far smaller than the wavelength, and a value for a range is a mean over photon energy.", "The lowest plasmon is taken as the first energy at which ε₁ rises through zero with an ε₂ under 2, or under 5 if that zero is sharp. The strongest peak of energy loss can lie far higher. Over 8 eV ε₁ often grazes zero, so the plasmon can be many eV wide, and another zero could have counted. Its energy hasn't been tested against measurement."], "structure": {"cell": {"a": 3.912, "c": 8.7}, "sites": [["Zr", "2g", 0, 0.5, 0.2538], ["Si", "1a", 0, 0, 0], ["Sb", "1b", 0.5, 0.5, 0], ["Sb", "2g", 0, 0.5, 0.6129]], "relaxed_in": "r²SCAN", "starting_structure": "a calculated one, made by putting other elements into a structure from the Materials Project or the Crystallography Open Database and relaxing it with the learned potential PET-OMat"}, "values": {"unscreened_plasma_energy_of_free_electrons_eV": 3.41, "least_unscreened_plasma_energy_over_polarisations_eV": 1.75, "polarisation_of_plasmon_and_onset": "across c", "lowest_plasmon_eV": 17.11, "interband_onset_eV": null, "reflectance_percent": {"450 nm": 53, "550 nm": 57, "633 nm": 53, "650 nm": 51}, "permittivity_at_633_nm": {"ε1": 22, "ε2": 24}, "interband_ε2": {"0.5 eV": 27, "0.75 eV": 18, "1 eV": 18, "1.25 eV": 15, "1.5 eV": 15, "2 eV": 27, "3 eV": 20, "5 eV": 13}, "colour_CIELAB": {"L*": 80, "a*": -3, "b*": 3, "C*": 4}, "sunlight_absorbed_by_an_opaque_piece_percent": 48, "daylight_through_a_10_nm_film_percent": 14, "width_of_hyperbolic_range_eV": 0.0, "absorption_of_a_small_sphere_in_water_um2_per_um3": {"400 to 700 nm": 9.0, "700 to 1350 nm": 4.0}, "mean_interband_ε2_from_800_to_2500_nm": 18}, "ground_state": {"method": "r²SCAN", "program": "dft", "energy_above_hull_meV_per_atom": 13, "magnetic_order": "none"}, "notes_on_the_results": {"notes": ["The free electrons' plasma energy is 3.41 eV (4.0 across c and 1.8 along c). The plasmon is given for light polarised across c, where the crystal conducts best. That polarisation's ε₁ first rises through zero at 0.82 eV, but with an ε₂ of 23 that is too damped to count as a plasmon. The lowest zero that is sharp, or has little loss, is the plasmon at 17.11 eV.", "Up to 8 eV, the mean ε₂ of the transitions between bands has a local peak of 30 at 2.2 eV. For light polarised across c, the ε₂ of the transitions between bands is already over 1 at 0.3 eV, the lowest energy that is looked at, so no onset is given. A clear window, in which it stays under 1 just above the plasmon, is looked for only where the plasmon lies under 5 eV.", "At 633 nm, depending on the polarisation, it reflects 54% across c and 51% along c, a contrast of 3 points.", "The absorption of a small sphere of it in water has no strong, clear peak between 0.5 and 5 eV, but rises to 39 μm² per μm³ by 5 eV. The sphere's plasmon needs ε₁ near −3.5 and a small ε₂.", "From 0.3 eV, the lowest energy that is looked at, to 0.81 eV, ε₁ is negative for one polarisation and positive for another, and that is the widest of several such stretches. But to count as hyperbolic it has to be larger in size than ε₂ in both, and no such range is 0.05 eV wide. Within that stretch it comes nearest at 0.64 eV, where ε is −17 + 27i across c and 12 + 20i along c."]}, "run_times": {"this_property": ["r²SCAN single point with independent-particle optics (6 atoms, 432 k-points, 86 bands, k·p interpolation between the k-points): 58 s on 4 vCPUs (AMD EPYC)."]}}